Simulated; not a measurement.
{"guest": "N", "face": "C49-TiSi₂(021)", "about": "N in place of Ti, from the face inwards. That bears on whether it gathers at the face of a growing film of TiSi2, or is buried in it. The face was cut from the crystal with a = 3.54, b = 13.59, c = 3.57 Å, with Si outermost. By rev-vdW-DF2's static energies this ending would take up more Si even at the film's Si-poor limit, so the real face would probably be partly covered.", "method": "Plane-wave PAW DFT in VASP 6.6.1, with its usual datasets at 450 eV. rev-vdW-DF2 made the structures, from the proposals of the learned potential PET-MAD. RPBE, BEEF-vdW and r²SCAN+rVV10 are single points on those, with all lengths scaled to each one's own lattice. The face is an ideal one, in a small cell with no other defect, and energies are electronic unless they say otherwise. The slab is Ti24Si48, 11.8 Å thick with its lowest 24 atoms held, in a cell of 0.81 nm² by 25.3 Å. Its k-mesh is 2×2 shifted for structures and 4×4 shifted for energies, which are extrapolated from a Gaussian smearing of 0.2 eV, and have a dipole correction. The slab's runs have no spin, and each state was tested for a magnet from one start in rev-vdW-DF2. Against rev-vdW-DF2's, lengths are +0.8% in RPBE, -0.1% in BEEF-vdW, -0.4% in r²SCAN+rVV10. The guest is counted from NH3 less 3/2 H2, in the gas, and the atom that it replaces from solid Ti, which needn't be in equilibrium with this compound.", "search": "One Ti atom was replaced in each of 4 of its planes. At each site, PET-MAD relaxed 32 starts up to 1.5 Å off the site, and DFT the lowest one or two that stayed within 2.4 Å of it and left the other atoms on theirs. Any structure in which whole planes of the film had slid was set aside, even if lower, since these values are for the unfaulted film. The guest may be lower between the atoms, on top of the face, or where a neighbour has filled the site, none of which is sought here, and nor is any barrier.", "known_errors": ["Our check against measurements, mostly quoted ones, had only lone atoms in pure metals, with no halogen and only two on a lattice site. It added the interstitials' zero-point energies. For the deepest H's energy against the enthalpy of solution in the bulk, in 14 cases (H), rev-vdW-DF2 was off by a mean 0.11 eV (24% of their mean size), and by 21% in the changes between them, which met our mark. The first figure is 42% in RPBE, 52% in BEEF-vdW and 23% in r²SCAN+rVV10. For the face's state against the deepest, beside the enthalpy of segregation, in 15 cases (C, S, Si and H), rev-vdW-DF2 was off by a mean 0.29 eV (23% of their mean size), and by 56% in the changes between them, which missed our mark. The first figure is 25% in RPBE, 25% in BEEF-vdW and 30% in r²SCAN+rVV10. Those on a lattice site were off by 0.70 eV (50%) and 0.75 eV (79%), against measurements that we had marked beforehand as weak.", "In random samples, the differences between a case's states and tops moved by a mean 0.01 eV (1% of their mean size) and at most 0.10 eV, in 174 cases, with two more k-points each way in rev-vdW-DF2. Lone atoms' formation energies then moved by a mean 0.01 eV (1% of their mean size) and at most 0.14 eV, in 171 cases. The Bader charges' grid wasn't tested.", "Our DFT code, a second code with its own datasets, differed on the energies between states and tops by a mean 0.02 eV (1% of their mean size) and at most 0.14 eV, in 122 cases, and in r²SCAN+rVV10 by a mean 0.02 eV (1% of their mean size) and at most 0.15 eV, in 122 cases. It didn't repeat the formation energies.", "On lattice sites, a larger slab moved those differences in rev-vdW-DF2 by a mean 0.11 eV (13% of their mean size) and at most 0.53 eV, in 18 cases, and the formation energies by a mean 0.09 eV (5% of their mean size) and at most 0.59 eV, in 20 cases.", "Between the atoms, a larger slab moved those differences in rev-vdW-DF2 by a mean 0.08 eV (4% of their mean size) and at most 0.37 eV, in 9 cases, and the formation energies by a mean 0.05 eV (4% of their mean size) and at most 0.20 eV, in 9 cases.", "With three times the starts, on the same potential, 1 of 119 states and 1 of 15 tops were new or over 0.05 eV lower."], "sites": [{"site_under_the_outermost_atoms_Å": 1.0, "the_guest_lies": "beside or over the vacancy, rather than in it", "formation_energy_eV": {"rev-vdW-DF2": 2.34, "RPBE": 2.73, "BEEF-vdW": 2.47, "r²SCAN+rVV10": 2.7, "range": "0.39 eV, 15% of their mean size", "signs": "agree"}, "energy_over_that_at_4.5_Å_eV": {"rev-vdW-DF2": -1.36, "RPBE": -1.35, "BEEF-vdW": -1.5, "r²SCAN+rVV10": -1.31, "range": "0.19 eV, 14% of their mean size", "signs": "agree"}, "in_rev-vdW-DF2": {"move_off_the_site_Å": 2.26, "height_over_the_clean_face's_outermost_atoms_Å": 0.26, "nearest_neighbours_Å": {"Si": [1.73, 1.73], "Ti": [2.04]}, "bader_charge_e": -1.98, "largest_move_of_a_film_atom_Å": 0.4, "it_and_its_neighbours_Å": "N 0.00 0.00 0.26; Si -1.38 -1.02 0.06; Si 0.47 1.65 0.06; Ti 1.10 -0.77 -1.27"}}, {"site_under_the_outermost_atoms_Å": 1.3, "the_guest_lies": "beside or over the vacancy, rather than in it", "formation_energy_eV": {"rev-vdW-DF2": 2.45, "RPBE": 2.77, "BEEF-vdW": 2.57, "r²SCAN+rVV10": 2.72, "range": "0.32 eV, 12% of their mean size", "signs": "agree"}, "energy_over_that_at_4.5_Å_eV": {"rev-vdW-DF2": -1.24, "RPBE": -1.31, "BEEF-vdW": -1.4, "r²SCAN+rVV10": -1.29, "range": "0.16 eV, 12% of their mean size", "signs": "agree"}, "in_rev-vdW-DF2": {"move_off_the_site_Å": 1.98, "height_over_the_clean_face's_outermost_atoms_Å": 0.11, "nearest_neighbours_Å": {"Si": [1.71, 1.75], "Ti": [2.12]}, "bader_charge_e": -1.97, "largest_move_of_a_film_atom_Å": 1.26, "it_and_its_neighbours_Å": "N 0.00 0.00 0.11; Si 0.03 -1.67 -0.27; Si 0.98 1.46 0.03; Ti -1.41 1.05 -1.07"}}, {"site_under_the_outermost_atoms_Å": 4.2, "the_guest_lies": "beside or over the vacancy, rather than in it", "formation_energy_eV": {"rev-vdW-DF2": 3.41, "RPBE": 3.77, "BEEF-vdW": 3.65, "r²SCAN+rVV10": 3.65, "range": "0.36 eV, 10% of their mean size", "signs": "agree"}, "energy_over_that_at_4.5_Å_eV": {"rev-vdW-DF2": -0.29, "RPBE": -0.31, "BEEF-vdW": -0.32, "r²SCAN+rVV10": -0.35, "range": "0.06 eV, 19% of their mean size", "signs": "agree"}, "in_rev-vdW-DF2": {"move_off_the_site_Å": 1.73, "height_over_the_clean_face's_outermost_atoms_Å": -2.8, "nearest_neighbours_Å": {"Si": [1.79, 1.82, 1.82], "Ti": [2.08]}, "bader_charge_e": -2.16, "largest_move_of_a_film_atom_Å": 0.24, "it_and_its_neighbours_Å": "N 0.00 0.00 -2.80; Si -1.31 0.91 -3.60; Si -0.20 -1.77 -2.45; Si 1.59 0.82 -2.45; Ti -0.51 0.35 -0.81"}}, {"site_under_the_outermost_atoms_Å": 4.5, "the_guest_lies": "beside or over the vacancy, rather than in it", "formation_energy_eV": {"rev-vdW-DF2": 3.7, "RPBE": 4.08, "BEEF-vdW": 3.97, "r²SCAN+rVV10": 4.0, "range": "0.38 eV, 10% of their mean size", "signs": "agree"}, "in_rev-vdW-DF2": {"move_off_the_site_Å": 1.8, "height_over_the_clean_face's_outermost_atoms_Å": -2.73, "nearest_neighbours_Å": {"Si": [1.8, 1.8, 1.82], "Ti": [2.15]}, "bader_charge_e": -2.19, "largest_move_of_a_film_atom_Å": 0.3, "it_and_its_neighbours_Å": "N 0.00 0.00 -2.73; Si 0.33 1.71 -3.16; Si -1.49 -0.91 -3.16; Si 1.12 -0.77 -1.53; Ti -1.08 0.75 -1.03"}}], "doubts": ["Some of these results are doubtful; see the notes after them."], "notes_on_the_results": {"doubts": ["The state at 1.0 Å isn't the lowest that was found. A structure with one of the film's atoms moved by over 1.5 Å lies 0.06 eV lower, in rev-vdW-DF2 on the structures' mesh, and such structures weren't sought for themselves.", "The state at 1.3 Å has one of the film's atoms 1.3 Å off its site, so its energy includes that rearrangement."]}, "run_times": ["rev-vdW-DF2 single points on a crystal at several volumes in VASP, 2 runs (2 to 6 atoms): 539 to 1,139 s each on 16 vCPUs (AMD EPYC).", "RPBE single points on a crystal at several volumes in VASP, 2 runs (2 to 6 atoms): 63 to 303 s each on 16 vCPUs (AMD EPYC, Intel Xeon).", "BEEF-vdW single points on a crystal at several volumes in VASP, 2 runs (2 to 6 atoms): 542 to 1,017 s each on 16 vCPUs (AMD EPYC).", "r²SCAN+rVV10 single points on a crystal at several volumes in VASP, 2 runs (2 to 6 atoms): 160 to 1,072 s each on 16 vCPUs (AMD EPYC).", "a search with the learned potential PET-MAD, 5 runs (72 atoms): 45 to 94 s each on 16 vCPUs (AMD EPYC).", "rev-vdW-DF2 relaxation of a slab in VASP, with the learned potential PET-MAD choosing the steps, 10 runs (72 atoms): 438 to 1,257 s each on 16 vCPUs (AMD EPYC, Intel Xeon).", "rev-vdW-DF2 single point on a slab in VASP, with Bader's charges by critic2, 6 runs (72 atoms): 879 to 1,453 s each on 16 vCPUs (AMD EPYC, Intel Xeon).", "RPBE, BEEF-vdW and r²SCAN+rVV10 single points on a slab in VASP, 5 runs (72 atoms): 3,837 to 6,694 s each on 16 vCPUs (AMD EPYC, Intel Xeon).", "rev-vdW-DF2 test for spin in VASP, 5 runs (72 atoms): 750 to 1,290 s each on 16 vCPUs (AMD EPYC, Intel Xeon).", "rev-vdW-DF2 relaxation of a molecule, and its single points in four functionals, in VASP, 2 runs (2 to 4 atoms): 132 to 197 s each on 16 vCPUs (AMD EPYC, Intel Xeon)."]}